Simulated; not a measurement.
{"formula": "Ni2ZnAs", "space_group": "P2_1/c", "property": "orbital make-up of the electronic states", "method": {"name": "r²SCAN, with Löwdin's projections of the states", "program": "our DFT code", "known_error": "In our tests on 61 crystals, our DFT code and VASP agreed within 0.05 eV on a centre and 1 point on a share nine times in ten, but another choice of orbitals often changes a share by 10 to 60% of itself, and typically moves a centre by 0.1 eV, or by 0.3 for an early metal's d and 0.7 for a metal's p."}, "notes": ["Our DFT code projects the states on free atoms' orbitals, made orthogonal by Löwdin's method, and our own script averages over energy, so counts and shares are approximate.", "A shell's centre is the mean energy of the middle 80% of its filled states, over all its element's atoms, and its marks are the means around their 10% and 90% points. Its count includes its share of the bonds, so a formally empty shell has one too.", "In our tests against measurement (in arXiv:1505.05245 and arXiv:2007.11150), r²SCAN put the d states of Zn and Cd 1.6 to 3.2 eV too high.", "Energies are from the Fermi level, and states are counted down to −12 eV, or −17 for Zn 3d, As 4s and As 4p. A shell may have gaps between its marks, so its centre is a mean and needn't be a level. Weight in a distant band can pull a mark far out, and the centre too.", "Densities of states are of both spins, and are converged to about 5%, except beside narrow peaks and in dips. Those at the Fermi level are averaged over about 0.1 eV, so beside a steep edge they take in its tail.", "The rest of the states lies in shells that aren't named, such as most elements' outer s, or in no orbital, as between the atoms. Most metals' empty p shells aren't projected on, so their neighbours' counts and shares take in part of that weight."], "values": {"filled_shells": {"Ni 3d": {"electrons_per_atom": 8.9, "centre_eV": -1.96, "lower_mark_eV": -3.8, "upper_mark_eV": -0.9}, "Zn 3d": {"electrons_per_atom": 10.0, "centre_eV": -7.05, "lower_mark_eV": -7.3, "upper_mark_eV": -6.6}, "As 4s": {"electrons_per_atom": 1.7, "centre_eV": -11.99, "lower_mark_eV": -13.6, "upper_mark_eV": -5.7}, "As 4p": {"electrons_per_atom": 3.8, "centre_eV": -4.69, "lower_mark_eV": -7.3, "upper_mark_eV": -1.3}}, "states_at_the_fermi_level_per_eV_per_atom": 0.39, "mean_states_per_eV_per_atom_in_ranges_from_the_fermi_level": {"−1.5 to 0 eV": 1.19, "−0.3 to 0 eV": 0.55, "0 to 0.3 eV": 0.3, "0 to 1.5 eV": 0.3}, "shares_at_the_fermi_level_percent": {"Ni 3d": 58, "As 4p": 21, "As 4s": 3, "Zn 3d": 1, "the rest": 17}, "states_at_the_fermi_level_per_eV_per_atom_of_its_element": {"Ni 3d": 0.45, "Zn 3d": 0.009, "As 4s": 0.04, "As 4p": 0.33}}, "structure": {"cell": {"a": 6.758, "b": 5.79, "c": 5.421, "beta": 91.1}, "sites": [["Ni", "4e", 0.0866, 0.1957, 0.4898], ["Ni", "4e", 0.3477, 0.6749, 0.0057], ["Zn", "4e", 0.3817, 0.1203, 0.1951], ["As", "4e", 0.1472, 0.5584, 0.316]], "relaxed_in": "r²SCAN", "starting_structure": "a calculated one from the Alexandria database"}, "ground_state": {"method": "r²SCAN", "program": "our DFT code", "energy_above_hull_meV_per_atom": 76, "magnetic_order": "none"}, "notes_on_the_results": {"notes": ["Within 1.5 eV of the Fermi level the density of states, per eV and atom and averaged over about 0.1 eV, is highest (2.42) at −1.30 eV. It stays above half of that from −2.78 to −0.93 eV, which reaches beyond those 1.5 eV. Within 1.5 eV of the Fermi level it is lowest (0.27) at +0.90 eV."]}, "run_times": {"this_property": ["Our DFT code, r²SCAN single point with density of states (16 atoms, 252 k-points, 1,440-point k-mesh for the density of states): 2.4 min on 16 vCPUs (Intel Xeon)."]}}